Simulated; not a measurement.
{"formula": "CsAgSiF6", "space_group": "P312", "property": "band gap", "method": {"name": "HSE06, without phonons or spin–orbit coupling, but for the values that name the coupling", "program": "dft"}, "notes": ["The change that spin–orbit coupling makes to the gap is from HSE06 made self-consistent with it."], "values": {"band_gap_eV": 5.45, "gap_type": "direct", "valence_top_at": "Γ", "conduction_bottom_at": "Γ", "least_direct_gap_eV": 5.45, "band_gap_with_spin_orbit_eV": 5.31, "least_direct_gap_with_spin_orbit_eV": 5.31}, "structure": {"cell": {"a": 5.805, "c": 5.875}, "sites": [["Cs", "1a", 0, 0, 0], ["Ag", "1d", "1/3", "2/3", 0.5], ["Si", "1f", "2/3", "1/3", 0.5], ["F", "6l", 0.4298, 0.0923, 0.6669]], "relaxed_in": "r²SCAN", "starting_structure": "a calculated one from the Alexandria database"}, "ground_state": {"method": "r²SCAN", "program": "dft", "energy_above_hull_meV_per_atom": 27, "band_gap_eV": 3.93, "magnetic_order": "none"}, "notes_on_the_results": {"notes": ["The remaining notes are on the crystal's structure and ground state.", "The crystal's relaxation began in space group C2 with 9 atoms in the primitive cell, and ended within 0.03 Å of the higher symmetry of space group P312."], "on_the_method": {"known_error": "In our tests on ten ionic halides to which it gave 4 to 6 eV, HSE06 was 1.1 to 2.6 eV narrower than the measured band gap."}}, "run_times": {"this_property": ["HSE06 single point with band energies (9 atoms, 32 k-points, bands at 2 k-points): 21 s on 16 vCPUs (Intel Xeon).", "r²SCAN+SOC single point with band energies (9 atoms, 32 k-points, with a search for the band edges over many further k-points): 11 s on 16 vCPUs (AMD EPYC).", "HSE06+SOC single point with band energies (9 atoms, 32 k-points, bands at 1 k-point): 81 s on 16 vCPUs (Intel Xeon).", "Together these used 30 vCPU-minutes."]}}